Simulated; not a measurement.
{"formula": "La2Ir4Sb3As", "space_group": "P-4m2", "property": "orbital make-up of the electronic states", "method": {"name": "r²SCAN, with Löwdin's projections of the states", "program": "our DFT code", "known_error": "In our tests on 61 crystals, our DFT code and VASP agreed within 0.05 eV on a centre and 1 point on a share nine times in ten, but another choice of orbitals often changes a share by 10 to 60% of itself, and typically moves a centre by 0.1 eV, or by 0.3 for an early metal's d and 0.7 for a metal's p."}, "notes": ["Our DFT code projects the states on free atoms' orbitals, made orthogonal by Löwdin's method, and our own script averages over energy, so counts and shares are approximate.", "A shell's centre is the mean energy of the middle 80% of its filled states, over all its element's atoms, and its marks are the means around their 10% and 90% points. Its count includes its share of the bonds, so a formally empty shell has one too.", "Energies are from the Fermi level, and states are counted down to −12 eV, or −17 for La 5d, Sb 5s, Sb 5p, As 4s and As 4p. A shell may have gaps between its marks, so its centre is a mean and needn't be a level. Weight in a distant band can pull a mark far out, and the centre too.", "Densities of states are of both spins, and are converged to about 5%, except beside narrow peaks and in dips. Those at the Fermi level are averaged over about 0.1 eV, so beside a steep edge they take in its tail.", "The rest of the states lies in shells that aren't named, such as most elements' outer s, or in no orbital, as between the atoms. Most metals' empty p shells aren't projected on, so their neighbours' counts and shares take in part of that weight.", "The d shell of La is wide enough to take in part of the neighbours' states, so its weight in the filled states and at the Fermi level can be too high.", "The f shell of La is empty in the free atom, so its count is mixed in from other states, and its weight in the filled states and at the Fermi level depends much on the projection.", "These states are calculated without spin–orbit coupling, which would split Ir 5d and Sb 5p."], "values": {"filled_shells": {"La 5d": {"electrons_per_atom": 2.3, "centre_eV": -2.7, "lower_mark_eV": -8.3, "upper_mark_eV": -0.4}, "La 4f": {"electrons_per_atom": 0.2, "centre_eV": -1.88, "lower_mark_eV": -5.2, "upper_mark_eV": -0.2}, "Ir 5d": {"electrons_per_atom": 8.1, "centre_eV": -3.08, "lower_mark_eV": -5.4, "upper_mark_eV": -1.3}, "Sb 5s": {"electrons_per_atom": 1.5, "centre_eV": -10.59, "lower_mark_eV": -11.5, "upper_mark_eV": -5.7}, "Sb 5p": {"electrons_per_atom": 3.2, "centre_eV": -4.39, "lower_mark_eV": -6.4, "upper_mark_eV": -1.1}, "As 4s": {"electrons_per_atom": 1.6, "centre_eV": -11.96, "lower_mark_eV": -13.2, "upper_mark_eV": -5.9}, "As 4p": {"electrons_per_atom": 3.4, "centre_eV": -4.5, "lower_mark_eV": -7.2, "upper_mark_eV": -1.1}}, "states_at_the_fermi_level_per_eV_per_atom": 0.52, "mean_states_per_eV_per_atom_in_ranges_from_the_fermi_level": {"−1.5 to 0 eV": 0.54, "−0.3 to 0 eV": 0.53, "0 to 0.3 eV": 0.6, "0 to 1.5 eV": 0.41}, "shares_at_the_fermi_level_percent": {"Ir 5d": 45, "La 5d": 21, "Sb 5p": 17, "La 4f": 4, "As 4p": 4, "Sb 5s": 2, "As 4s": 1, "the rest": 7}, "states_at_the_fermi_level_per_eV_per_atom_of_its_element": {"La 5d": 0.54, "La 4f": 0.11, "Ir 5d": 0.59, "Sb 5s": 0.026, "Sb 5p": 0.3, "As 4s": 0.056, "As 4p": 0.19}}, "structure": {"cell": {"a": 4.485, "c": 10.487}, "sites": [["La", "2g", 0, 0.5, 0.2557], ["Ir", "1a", 0, 0, 0], ["Ir", "1b", 0.5, 0.5, 0], ["Ir", "2g", 0, 0.5, 0.6147], ["Sb", "1c", 0.5, 0.5, 0.5], ["Sb", "2g", 0, 0.5, 0.8617], ["As", "1d", 0, 0, 0.5]], "relaxed_in": "r²SCAN", "starting_structure": "a calculated one from the Alexandria database"}, "ground_state": {"method": "r²SCAN", "program": "our DFT code", "energy_above_hull_meV_per_atom": 42, "magnetic_order": "none"}, "notes_on_the_results": {"notes": ["Within 1.5 eV of the Fermi level the density of states, per eV and atom and averaged over about 0.1 eV, is highest (0.76) at the lower end of that range. Within 1.5 eV of the Fermi level it is lowest (0.30) at +0.85 eV."]}, "run_times": {"this_property": ["Our DFT code, r²SCAN single point with density of states, 2 runs (10 atoms, 1,575-point k-mesh for the density of states, spin-polarised): 79 s (256 k-points) and 2.8 min (720 k-points) on 16 vCPUs (AMD EPYC)."]}}